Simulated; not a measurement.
{"formula": "K2PO3F", "space_group": "Pnma", "property": "spin–orbit splittings at the band edges", "method": {"name": "r²SCAN with spin–orbit coupling", "program": "dft", "known_error": "In our tests on 11 semiconductors with no atom heavier than tellurium, r²SCAN's split-off energies were typically 5% under the measured ones (in Carrier and Wei, arXiv:cond-mat/0403409), while its gaps are usually too narrow, and its spin splittings have had only one test against measurement (Sakano et al., arXiv:1205.3005)."}, "notes": ["The bands, and so the gap, were made self-consistent with spin–orbit coupling, with no atom moved.", "The crystal has an inversion, which with time reversal keeps every level twofold, so no band's spins are split.", "The remaining notes are on the crystal's structure and ground state.", "The gap in r²SCAN is typically 20 to 30% too narrow, by our tests."], "structure": {"cell": {"a": 7.554, "b": 5.935, "c": 10.075}, "sites": [["K", "4c", 0.0121, 0.25, 0.2196], ["K", "4c", 0.1724, 0.25, 0.5734], ["P", "4c", 0.2366, 0.25, 0.9118], ["O", "4c", 0.3205, 0.25, 0.048], ["O", "8d", 0.2381, 0.5356, 0.334], ["F", "4c", 0.0232, 0.25, 0.9443]], "relaxed_in": "r²SCAN", "starting_structure": "a calculated one from the Materials Project"}, "values": {"r²SCAN_gap_without_the_coupling_eV": 5.34, "r²SCAN_gap_with_the_coupling_eV": 5.34, "valence_top_at": "Γ", "conduction_bottom_at": "Γ", "valence_spin_splitting_meV": 0, "valence_spin_splitting_coefficient_α_eV_Å": 0, "conduction_spin_splitting_meV": 0, "conduction_spin_splitting_coefficient_α_eV_Å": 0}, "ground_state": {"method": "r²SCAN", "program": "dft", "energy_above_hull_meV_per_atom": 0, "magnetic_order": "none"}, "notes_on_the_results": {"notes": ["Without the coupling, neither edge is a threefold level that lies clear of the other bands, so no split-off energy is given."]}, "run_times": {"this_property": ["r²SCAN+SOC single point with band energies (28 atoms, 24 k-points, with a search for the band edges over many further k-points): 26 s on 16 vCPUs (AMD EPYC)."]}}